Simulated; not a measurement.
{"formula": "Cd3In2Se3S3", "space_group": "R3", "property": "electric field gradients and quadrupole couplings", "method": {"name": "r²SCAN+rVV10", "program": "dft", "known_error": "In our tests on 74 crystals, 83 quadrupole couplings of various elements lay typically 10% from the measured ones, and within 25% four times in five, though small ones can be far off."}, "notes": ["The gradients are for atoms at rest. Vzz is the tensor's principal value of largest size. A coupling is the size of eQVzz/h, for the isotope's tabulated quadrupole moment Q (Stone, IAEA, INDC(NDS)-0833, 2021). A site's number counts its element's sites in the structure's order.", "Spin–orbit coupling is left out, which can move the gradients at and beside In. In our tests it moved some heavy elements' by next to nothing, and Bi's in Bi₂Se₃ by over half.", "The remaining notes are on the crystal's structure and ground state.", "The gap in r²SCAN+rVV10 is typically 20 to 30% too narrow, by our tests."], "structure": {"cell": {"a": 7.259, "c": 20.06}, "sites": [["Cd", "9b", 0.002, 0.3016, 0], ["In", "3a", 0, 0, 0.1652], ["In", "3a", 0, 0, 0.4975], ["Se", "3a", 0, 0, 0.2938], ["Se", "3a", 0, 0, 0.6274], ["Se", "3a", 0, 0, 0.9331], ["S", "9b", 0.0015, 0.3486, 0.7929]], "relaxed_in": "r²SCAN+rVV10", "starting_structure": "a calculated one, made by putting other elements into a structure from the Materials Project or the Crystallography Open Database and relaxing it with the learned potential PET-OMat"}, "values": {"sites": {"Cd": {"Vzz_1e21_V_per_m2": -8.12, "asymmetry": 0.34}, "In1": {"Vzz_1e21_V_per_m2": 0.73, "asymmetry": 0.0, "Vzz_axis": "along c (towards a neighbouring Se)", "isotope": "115In", "quadrupole_coupling_size_MHz": 13.6, "highest_NQR_line_MHz": 2.26}, "In2": {"Vzz_1e21_V_per_m2": 0.85, "asymmetry": 0.0, "Vzz_axis": "along c (towards a neighbouring Se)", "isotope": "115In", "quadrupole_coupling_size_MHz": 15.8, "highest_NQR_line_MHz": 2.64}, "Se1": {"Vzz_1e21_V_per_m2": 12.2, "asymmetry": 0.0}, "Se2": {"Vzz_1e21_V_per_m2": 12.9, "asymmetry": 0.0}, "Se3": {"Vzz_1e21_V_per_m2": 0.67, "asymmetry": 0.0}, "S": {"Vzz_1e21_V_per_m2": -9.33, "asymmetry": 0.66, "isotope": "33S", "quadrupole_coupling_size_MHz": 15.7, "highest_NQR_line_MHz": 8.37}}}, "ground_state": {"method": "r²SCAN+rVV10", "program": "dft", "energy_above_hull_meV_per_atom": 62, "magnetic_order": "none"}, "notes_on_the_results": {"notes": ["By Löwdin's projections, In1's p orbital along the axis of Vzz holds 0.54 electrons, and the two across it 0.50 each on average; In2's p orbital along the axis of Vzz holds 0.53 electrons, and the two across it 0.50 each on average. These counts move charge from anions to cations, so they compare only between sites with like neighbours, and to about 0.03 electron. In our tests an imbalance of under 0.2 electron followed the gradient poorly."]}, "run_times": {"this_property": ["r²SCAN+rVV10 single point with electric field gradients (11 atoms, 5×5×5 k-mesh): 52 s on 4 vCPUs (Intel Xeon).", "r²SCAN+rVV10 single point (11 atoms, 5×5×5 k-mesh): 72 s on 4 vCPUs (Intel Xeon).", "Together these used 8.3 vCPU-minutes."]}}